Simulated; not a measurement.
{"formula": "Ce3In5", "space_group": "Cmcm", "property": "magnetic moments under pressure", "method": {"name": "r²SCAN, from cells of slightly less and more volume with the shape and atoms relaxed, at 0 K", "program": "dft", "known_error": "In our tests of r²SCAN on three strongly magnetic metals, the net moment's fall with pressure was within 12% of the measured one in two of them, but three times too small in YFe₂, and in 29 crystals whose d ln m/d ln V was 1 or more, another meta-GGA found no magnetic order in half, and typically differed by a factor of two in the rest."}, "notes": ["The remaining notes are on the crystal's structure and ground state.", "r²SCAN leaves the 4f electron of trivalent Ce at the Fermi level, which can make an insulator a metal. A partly filled 4f shell has several states in r²SCAN, and a calculation can end in one that is up to 0.1 eV per atom above the lowest.", "r²SCAN can give a metal moments that are too large, or that the real one lacks, and can choose the wrong order."], "caution": "Some of these results are doubtful; see the notes after them.", "values": {"log_moment_slope_with_log_volume": null, "hydrostatic_bulk_modulus_GPa": null}, "structure": {"cell": {"a": 10.267, "b": 8.393, "c": 10.545}, "sites": [["Ce", "4c", 0, 0.126, 0.25], ["Ce", "8e", 0.2937, 0, 0], ["In", "4c", 0, 0.5102, 0.25], ["In", "8f", 0, 0.1969, 0.5517], ["In", "8g", 0.2115, 0.7852, 0.25]], "relaxed_in": "r²SCAN", "starting_structure": "a calculated one from the Open Quantum Materials Database"}, "ground_state": {"method": "r²SCAN", "program": "dft", "energy_above_hull_meV_per_atom": 0, "magnetic_order": "ferrimagnetic"}, "notes_on_the_results": {"notes": ["Under pressure the cell's shape doesn't follow smoothly, so the numbers that follow may be far off, and don't count as results. With 2% less and more volume (steps of 0.02 in ln V), and the shape and atoms relaxed, in the same magnetic order, the pressure changes by +1.18 and −0.75 GPa, which is a bulk modulus of 48.4 GPa. Each 1% of volume changes a by 0.35%, b by 0.28% and c by 0.36%. The integral of the spin density's size, which is 0.45 μB per atom, changes by +1.24% when squeezed and by +3.53% when stretched. Those make no single slope, as where the spin state changes. The squeezed side alone gives a d ln m/d ln V of −0.62 and the stretched side 1.76, and neither counts as a result.", "Its elastic constants didn't settle whether the structure is mechanically stable, and these results are for it with its symmetry kept."]}, "run_times": {"this_property": ["r²SCAN relaxation in a fixed cell, 6 runs (16 atoms, 192 k-points, spin-polarised): from 5.0 min (3 steps) to 10 min (6 steps) on 16 vCPUs (AMD EPYC), summing to 43 min.", "r²SCAN relaxation in a fixed cell, 2 runs (16 atoms, 192 k-points, spin-polarised): 16 min (3 steps) and 22 min (5 steps) on 32 vCPUs (AMD EPYC).", "r²SCAN relaxation in a fixed cell, with its SCF unconverged, 2 runs (16 atoms, 192 k-points, spin-polarised): 6.1 to 6.5 min each on 16 vCPUs (AMD EPYC).", "Together these used 35 vCPU-hours."]}}